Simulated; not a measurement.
{"material": "amorphous SiO₂/largely crystalline HfO₂ with an oxide layer of 50% Gd and 50% Zr", "family": "dipole layers between amorphous silica and largely crystalline hafnia", "design": {"dopant": "Gd", "codopant": "Zr", "share": 50}, "added_cations_1e14_per_cm2": {"Gd": 3.63, "Zr": 3.63}, "method": "Learned potentials made this structure. NEP89 quenched the two films, and PET-MAD relaxed them, and then, with every mass set to 25 u, melted the middle of the stack at 5000 K, held it at 3200 K for 4.5 ps, cooled it to 1400 K in 9 ps and then to 100 K, and relaxed it. r²SCAN in VASP at 420 eV (PAW, Γ point, dipole correction) then relaxed it for up to 12 steps, towards 0.12 eV/Å. Atoms tagged 0 stayed where the potentials put them, and those tagged 2 moved as one body. A threshold shift is the vacuum step of a blank, which is the same stack with a layer of HfO₂, less this stack's. The learned potential is poor for open 4f shells, so it melted Y in place of Gd, and only the DFT relaxation tells the two apart. There Gd is trivalent, with its 4f electrons held in the core, so their levels are left out of the gap. Our DFT code has no PAW file of Eu, Gd or Yb with 4f in the core, so VASP calculated these cells. The undoped ones are our DFT code's.", "check_against_measurements": "This method missed its check: for six elements, differences between mean shifts were 0.32 V off, where 0.25 was allowed and predicting no change gives 0.44. That supports a large change's direction, and not its size. The other quantities are unchecked. Measured with Gd alone, in other stacks: about −0.35 V from a cap of unknown dose, though +0.11 V without the gate's silicon overlayer (Caraveo-Frescas et al., Applied Physics Letters, 2012). No measured shift was compared for Zr.", "limits": "There is no silicon channel, gate metal or fixed charge, and the layer was put at the interface by hand. The potentials have no explicit long-range electrostatics. PET-MAD's energies favour large dipoles more than r²SCAN's do, so it probably exaggerates differences between layers. The slab's free faces can set its gap. The melt's height is fixed by an assumed volume for each oxide, which the added thickness mostly repeats.", "note": "This is one small glass. Its step scatters from glass to glass by 0.6 to 1.2 V, depending on the layer, so only the mean of many is a prediction. A state's shares are of its weight inside VASP's PAW spheres, and another division would give other shares.", "zero_of_the_shifts": "The blank only adds HfO₂ to HfO₂, which should shift nothing, yet its vacuum step lies 0.26 ± 0.05 V from that of the stack with no layer, for an unknown cause. So the zero of these shifts is unsure by about that much, and those from the blank were mostly more negative than the measured ones. This layer's mean shift is negative from the blank and positive from the stack with no layer, so the calculation doesn't show which way it moves a threshold.", "threshold_shift_of_all_cells_V": {"mean": -0.202, "standard_error": 0.063, "cells": 128, "mean_from_the_stack_with_no_layer": 0.063}, "r2SCAN": {"vacuum_step_hafnia_less_silica_eV": -1.974, "slab_gap_eV": 3.832, "highest_filled_state_shares": {"Si": 0.0, "O": 0.95, "Hf": 0.01, "Zr": 0.01, "Gd": 0.04}, "lowest_empty_state_shares": {"Si": 0.0, "O": 0.14, "Hf": 0.86, "Zr": 0.0, "Gd": 0.0}, "threshold_shift_V": -0.048, "largest_force_left_eV_per_angstrom": 0.847, "dopants": {"Gd": {"effective_coordination_number": 5.29, "oxygen_bond_angstrom": 2.295, "share_of_its_oxygens_on_Si": 0.42, "share_of_its_oxygens_on_Hf": 0.47}, "Zr": {"effective_coordination_number": 4.79, "oxygen_bond_angstrom": 2.045, "share_of_its_oxygens_on_Si": 0.53, "share_of_its_oxygens_on_Hf": 0.32}}, "Si_O_Si_bridges": 43, "oxygens_on_one_Si": 11, "O_O_bonds": 0}, "structure_from_the_learned_potentials": {"cell_angstrom": [10.5, 10.5, 29.0], "elements": "Si O Si O Si O Si Si O O O Si O Si O O O Si O O O O Si O Si O O O O Si O O O O O O Si Si Si Si Si O O O O O Si O O O O O O O O O Si O O O Si Si O O O Si O Si O O Si Si O O Hf Hf O O Hf O Hf O O O O Hf Hf O Hf O Hf O O Hf O O O O O Hf O Hf O O O O Hf O O O O Hf O O Hf O O Hf Hf O O Hf O Hf Hf O Hf O O O Hf O O O Hf O O O O O O Hf Hf O O O O O Zr Gd O O O Zr O Gd Zr O O O O Zr O Gd O Gd", "tags": "0101000011111101111111011001100100101110100001111000001000010100110100101212211221211221122211122111212111112212111122111222121212212212221212221111111111111111111111", "positions_angstrom": [[3.743, 9.258, 7.157], [4.617, 3.877, 10.719], [0.996, 9.025, 6.316], [3.885, 1.293, 10.662], [5.669, 6.847, 7.323], [3.729, 0.395, 7.371], [1.188, 6.043, 5.996], [9.689, 3.949, 5.765], [8.48, 9.008, 12.121], [3.707, 9.468, 12.067], [8.88, 4.549, 11.993], [8.736, 1.378, 9.243], [1.563, 7.65, 10.258], [1.454, 4.017, 10.589], [6.398, 7.084, 8.748], [6.309, 8.467, 13.366], [5.641, 3.876, 13.764], [9.493, 5.777, 12.825], [0.24, 4.664, 9.805], [8.989, 0.423, 10.531], [3.009, 4.543, 15.429], [0.862, 3.028, 11.699], [3.985, 4.706, 6.118], [7.701, 0.881, 12.922], [1.567, 2.36, 12.999], [5.349, 4.508, 5.192], [6.988, 3.467, 7.026], [8.814, 2.855, 9.899], [2.117, 0.882, 12.621], [10.188, 5.199, 8.431], [9.614, 4.097, 7.392], [10.187, 0.029, 13.095], [8.946, 6.193, 8.715], [3.477, 3.138, 6.356], [2.179, 5.299, 11.375], [4.702, 2.614, 8.438], [6.818, 2.438, 13.284], [7.491, 7.825, 12.453], [3.955, 2.701, 9.861], [4.295, 1.884, 7.053], [7.957, 3.775, 10.901], [2.595, 9.152, 6.008], [4.532, 5.652, 7.368], [8.241, 4.316, 5.06], [0.747, 9.041, 7.926], [2.425, 3.231, 9.586], [1.453, 6.812, 11.629], [7.406, 7.062, 11.034], [10.353, 6.647, 11.783], [8.18, 1.117, 6.021], [0.695, 7.567, 5.649], [9.844, 1.242, 8.031], [0.072, 10.287, 5.828], [0.232, 5.026, 5.179], [1.872, 10.199, 10.194], [2.716, 5.594, 5.593], [6.854, 4.629, 5.874], [5.634, 1.477, 6.241], [7.288, 1.22, 8.432], [6.892, 2.929, 11.736], [9.772, 1.103, 6.379], [8.901, 0.064, 12.153], [5.046, 8.304, 6.821], [3.22, 8.6, 8.55], [7.158, 4.8, 9.95], [7.54, 6.322, 9.595], [6.85, 6.189, 6.384], [1.776, 8.89, 9.235], [0.929, 5.877, 7.607], [10.278, 2.436, 5.581], [2.911, 0.187, 11.379], [7.044, 1.832, 6.936], [1.313, 3.428, 18.827], [3.106, 3.087, 21.928], [5.56, 1.499, 18.3], [1.857, 6.578, 23.514], [5.96, 4.833, 23.938], [9.202, 6.603, 18.107], [3.308, 10.041, 19.784], [0.71, 4.829, 23.94], [1.858, 3.081, 23.514], [4.41, 1.397, 20.214], [8.355, 3.08, 21.928], [7.269, 8.536, 19.31], [3.865, 4.855, 20.083], [9.769, 8.329, 22.41], [7.107, 3.081, 23.515], [2.178, 8.609, 18.871], [3.049, 2.99, 19.701], [0.713, 8.329, 23.934], [4.52, 8.333, 22.41], [5.634, 10.082, 22.124], [4.373, 10.185, 18.087], [3.586, 8.555, 16.818], [8.655, 0.68, 15.632], [0.712, 1.331, 23.937], [8.354, 6.584, 21.928], [9.588, 1.348, 20.308], [9.345, 2.795, 18.182], [5.469, 5.102, 18.142], [3.153, 4.834, 23.886], [8.127, 6.815, 19.813], [0.383, 6.577, 22.124], [2.97, 3.178, 13.269], [6.463, 5.831, 19.614], [4.222, 8.313, 20.379], [8.526, 9.939, 19.791], [9.64, 8.262, 20.346], [0.385, 3.081, 22.124], [3.104, 10.08, 21.926], [10.02, 9.975, 18.372], [9.77, 4.829, 22.411], [0.976, 6.268, 16.808], [9.632, 4.44, 16.44], [0.322, 1.394, 18.469], [5.557, 1.487, 13.803], [8.404, 1.334, 23.886], [1.856, 10.079, 23.511], [0.35, 8.037, 17.804], [0.579, 1.367, 16.547], [6.608, 5.593, 16.683], [9.77, 1.332, 22.41], [5.962, 1.331, 23.94], [7.106, 6.582, 23.513], [8.176, 2.89, 19.779], [3.154, 8.331, 23.885], [3.002, 6.756, 19.74], [3.154, 1.333, 23.879], [4.052, 6.76, 17.979], [8.401, 4.832, 23.883], [4.52, 4.832, 22.411], [9.258, 4.744, 20.065], [8.405, 8.332, 23.886], [8.354, 10.083, 21.929], [10.468, 4.859, 18.28], [5.634, 3.082, 22.126], [3.105, 6.582, 21.928], [5.963, 8.334, 23.937], [4.138, 3.07, 17.979], [0.381, 10.08, 22.124], [7.225, 0.983, 19.34], [4.522, 1.331, 22.408], [7.108, 10.082, 23.515], [5.633, 6.583, 22.123], [2.084, 7.258, 13.052], [1.98, 1.078, 19.56], [3.36, 7.271, 15.245], [6.516, 3.344, 18.778], [9.488, 2.568, 15.531], [4.365, 2.804, 15.211], [5.812, 1.468, 16.392], [1.68, 9.03, 16.448], [1.13, 6.289, 19.278], [4.313, 4.597, 12.488], [9.641, 8.238, 16.091], [8.565, 6.252, 15.864], [4.18, 8.172, 13.519], [10.383, 5.506, 14.137], [4.694, 9.361, 15.327], [0.542, 2.452, 14.226], [8.242, 6.696, 13.454], [1.815, 5.959, 15.038], [4.682, 6.493, 12.624], [6.644, 10.468, 14.853], [7.957, 3.012, 14.334], [0.014, 10.086, 15.193]]}, "structure_after_r2SCAN": {"cell_angstrom": [10.5, 10.5, 29.0], "elements": "Si O Si O Si O Si Si O O O Si O Si O O O Si O O O O Si O Si O O O O Si O O O O O O Si Si Si Si Si O O O O O Si O O O O O O O O O Si O O O Si Si O O O Si O Si O O Si Si O O Hf Hf O O Hf O Hf O O O O Hf Hf O Hf O Hf O O Hf O O O O O Hf O Hf O O O O Hf O O O O Hf O O Hf O O Hf Hf O O Hf O Hf Hf O Hf O O O Hf O O O Hf O O O O O O Hf Hf O O O O O Zr Gd O O O Zr O Gd Zr O O O O Zr O Gd O Gd", "tags": "0101000011111101111111011001100100101110100001111000001000010100110100101212211221211221122211122111212111112212111122111222121212212212221212221111111111111111111111", "positions_angstrom": [[3.743, 9.258, 7.157], [4.495, 3.779, 10.686], [0.996, 9.025, 6.316], [3.9, 1.182, 10.58], [5.669, 6.847, 7.323], [3.729, 0.395, 7.371], [1.188, 6.043, 5.996], [9.689, 3.949, 5.765], [8.706, 9.049, 12.685], [3.756, 9.381, 12.052], [9.015, 4.363, 12.008], [8.71, 1.273, 9.247], [1.505, 7.547, 10.107], [1.446, 3.925, 10.489], [6.398, 7.084, 8.748], [6.34, 8.28, 13.15], [5.622, 3.527, 14.161], [9.623, 5.632, 12.758], [0.147, 4.488, 9.758], [8.923, 0.125, 10.401], [3.198, 4.0, 15.865], [0.94, 2.952, 11.664], [3.985, 4.706, 6.118], [7.721, 0.994, 12.628], [1.633, 2.382, 12.993], [5.349, 4.508, 5.192], [6.988, 3.467, 7.026], [8.627, 2.65, 10.11], [2.368, 0.964, 12.692], [10.188, 5.199, 8.431], [9.614, 4.097, 7.392], [10.331, 0.39, 12.857], [8.946, 6.193, 8.715], [3.477, 3.138, 6.356], [2.165, 5.227, 11.165], [4.702, 2.614, 8.438], [6.813, 2.319, 13.392], [7.677, 7.786, 12.428], [3.886, 2.608, 9.813], [4.295, 1.884, 7.053], [7.905, 3.768, 11.001], [2.595, 9.152, 6.008], [4.532, 5.652, 7.368], [8.241, 4.316, 5.06], [0.747, 9.041, 7.926], [2.349, 3.064, 9.47], [1.5, 6.705, 11.474], [7.715, 7.372, 10.882], [10.397, 6.574, 11.722], [8.18, 1.117, 6.021], [0.695, 7.567, 5.649], [9.844, 1.242, 8.031], [0.072, 10.287, 5.828], [0.232, 5.026, 5.179], [1.852, 10.113, 10.292], [2.716, 5.594, 5.593], [6.854, 4.629, 5.874], [5.634, 1.477, 6.241], [7.288, 1.22, 8.432], [6.668, 3.284, 11.99], [9.772, 1.103, 6.379], [8.979, 0.122, 12.071], [5.046, 8.304, 6.821], [3.22, 8.6, 8.55], [7.228, 4.924, 10.112], [7.592, 6.409, 9.596], [6.85, 6.189, 6.384], [1.768, 8.872, 9.23], [0.929, 5.877, 7.607], [10.278, 2.436, 5.581], [2.976, 0.116, 11.402], [7.044, 1.832, 6.936], [1.284, 2.786, 18.557], [3.13, 2.504, 21.608], [5.575, 0.867, 18.086], [1.882, 5.996, 23.195], [5.985, 4.25, 23.619], [9.384, 6.142, 17.867], [3.311, 9.435, 19.49], [0.735, 4.246, 23.621], [1.882, 2.498, 23.195], [4.409, 0.779, 19.955], [8.38, 2.497, 21.609], [7.342, 7.976, 18.93], [3.97, 4.225, 19.75], [9.794, 7.746, 22.091], [7.132, 2.498, 23.195], [2.248, 7.985, 18.541], [3.042, 2.368, 19.412], [0.738, 7.746, 23.615], [4.544, 7.75, 22.09], [5.659, 9.5, 21.805], [4.415, 9.567, 17.832], [3.604, 7.977, 16.562], [8.739, 0.23, 15.281], [0.737, 0.748, 23.618], [8.379, 6.001, 21.608], [9.631, 0.802, 19.987], [9.264, 2.056, 17.75], [5.55, 4.578, 17.879], [3.178, 4.251, 23.567], [8.178, 6.273, 19.478], [0.408, 5.994, 21.805], [2.94, 3.407, 13.301], [6.53, 5.245, 19.377], [4.274, 7.751, 20.091], [8.559, 9.382, 19.5], [9.637, 7.714, 20.076], [0.41, 2.498, 21.805], [3.128, 9.497, 21.607], [10.047, 9.439, 18.101], [9.795, 4.246, 22.092], [1.174, 5.853, 16.667], [9.863, 3.992, 16.319], [0.353, 0.831, 18.162], [5.586, 1.226, 13.628], [8.429, 0.752, 23.566], [1.881, 9.496, 23.192], [0.398, 7.634, 17.386], [0.657, 0.782, 16.239], [6.76, 5.199, 16.568], [9.795, 0.749, 22.091], [5.986, 0.748, 23.62], [7.13, 5.999, 23.194], [8.204, 2.314, 19.414], [3.179, 7.748, 23.565], [3.145, 6.147, 19.445], [3.178, 0.75, 23.56], [4.191, 6.218, 17.716], [8.426, 4.249, 23.563], [4.544, 4.249, 22.092], [9.296, 4.151, 19.715], [8.43, 7.749, 23.567], [8.378, 9.5, 21.61], [10.666, 4.422, 18.129], [5.658, 2.499, 21.806], [3.129, 5.999, 21.608], [5.987, 7.751, 23.618], [4.08, 2.256, 17.733], [0.406, 9.497, 21.805], [7.23, 0.419, 19.161], [4.546, 0.748, 22.089], [7.132, 9.498, 23.196], [5.658, 6.0, 21.804], [2.191, 7.208, 12.833], [1.993, 0.46, 19.256], [3.444, 6.661, 15.008], [6.524, 2.752, 18.445], [9.582, 2.132, 15.455], [4.192, 2.172, 15.218], [5.846, 0.87, 16.193], [1.75, 8.585, 16.116], [1.314, 5.56, 19.233], [4.692, 4.302, 12.55], [9.688, 7.792, 15.792], [8.674, 5.726, 15.67], [4.183, 7.864, 13.338], [10.509, 5.317, 14.046], [4.66, 8.896, 15.106], [0.752, 2.545, 14.31], [8.308, 6.514, 13.307], [2.029, 5.21, 14.981], [4.877, 6.196, 12.527], [6.704, 10.105, 14.554], [8.018, 2.808, 14.402], [0.066, 9.606, 14.764]]}, "run_times": ["melt and quench of 2 cells with the learned potential PET-MAD, 64 runs (166 atoms): 2,068 to 4,930 s each on 4 vCPUs (AMD EPYC, Intel Xeon).", "r²SCAN relaxation in VASP, 128 runs (166 atoms): 1,004 to 11,550 s each on 16 vCPUs (AMD EPYC, Intel Xeon).", "HSE06 single point in VASP, 4 runs (166 atoms): 1,607 to 2,056 s each on 16 vCPUs (AMD EPYC, Intel Xeon)."]}